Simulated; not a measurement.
{"formula": "CuMn2O5", "space_group": "C2/c", "property": "electric field gradients and quadrupole couplings", "method": {"name": "r²SCAN+U (U = 3 eV on Cu and 1.7 eV on Mn)", "program": "dft", "known_error": "In our tests on 74 crystals, none a known magnet or with a U, 83 quadrupole couplings lay typically 10% from the measured ones, but small ones can be far off, and in four salts with nearly degenerate d orbitals Fe's Mössbauer splittings were mostly 1.6 to 3 times too large."}, "notes": ["The gradients are for atoms at rest. Vzz is the tensor's principal value of largest size. A coupling is the size of eQVzz/h, for the isotope's tabulated quadrupole moment Q (Stone, IAEA, INDC(NDS)-0833, 2021). A site's number counts its element's sites in the structure's order.", "The gradients are those of the magnetic state, whose order, uneven filling of the orbitals or slight distortion can give a site a gradient or an asymmetry that the structure's symmetry forbids. Where it makes a site's atoms differ, the largest is given. An NQR line leaves out the hyperfine field of that order, which would split it.", "The remaining notes are on the crystal's structure and ground state.", "In our tests on ten oxides and oxychlorides of divalent Cu, the gap in r²SCAN with a U missed measured ones by 0.4 eV on average, and was from 1.0 too narrow to 0.4 too wide.", "r²SCAN+U can choose the wrong magnetic order, or give one to a crystal that really has none.", "Where Cu is beyond divalent, the gap and the moments can be false: r²SCAN with a U gave both to LaCuO₃, whose films are paramagnetic metals (Wang et al., arXiv:2504.07369, 2025)."], "caution": "Some of these results are doubtful; see the notes after them.", "structure": {"cell": {"a": 10.372, "b": 4.804, "c": 6.82, "beta": 114.51}, "sites": [["Cu", "4a", 0, 0, 0], ["Mn", "8f", 0.1855, 0.4991, 0.3822], ["O", "4e", 0, 0.339, 0.25], ["O", "8f", 0.1345, 0.1621, 0.9398], ["O", "8f", 0.1979, 0.3176, 0.6338]], "relaxed_in": "r²SCAN+U (U = 3 eV on Cu and 1.7 eV on Mn)", "starting_structure": "a calculated one from the Open Quantum Materials Database"}, "values": {"sites": {"Cu": {"Vzz_1e21_V_per_m2": 9.21, "asymmetry": 0.87, "Vzz_axis": "at 18° to its shortest bond (to O)", "isotope": "63Cu", "quadrupole_coupling_size_MHz": 49.0, "highest_NQR_line_MHz": 27.4}, "Mn": {"Vzz_1e21_V_per_m2": 1.19, "asymmetry": 0.29, "isotope": "55Mn", "quadrupole_coupling_size_MHz": 9.48, "highest_NQR_line_MHz": 2.8}, "O1": {"Vzz_1e21_V_per_m2": 6.62, "asymmetry": 0.79, "isotope": "17O", "quadrupole_coupling_size_MHz": 4.1, "highest_NQR_line_MHz": 1.12}, "O2": {"Vzz_1e21_V_per_m2": -8.89, "asymmetry": 0.34, "isotope": "17O", "quadrupole_coupling_size_MHz": 5.5, "highest_NQR_line_MHz": 1.62}, "O3": {"Vzz_1e21_V_per_m2": -8.48, "asymmetry": 0.36, "isotope": "17O", "quadrupole_coupling_size_MHz": 5.25, "highest_NQR_line_MHz": 1.54}}}, "ground_state": {"method": "r²SCAN+U", "program": "dft", "energy_above_hull_meV_per_atom": 82, "magnetic_order": "ferrimagnetic"}, "notes_on_the_results": {"notes": ["By Löwdin's projections, Cu's d orbitals hold 9.27 electrons, and dxy + dx²−y² − (dxz + dyz)/2 − dz² is +0.61, with z along the axis of Vzz. These counts move charge from anions to cations, so they compare only between sites with like neighbours, and to about 0.03 electron. A positive imbalance makes Vzz more positive, but uneven p orbitals, which aren't counted, often outweigh it.", "Where the asymmetry is near 1, Vzz's sign and axis say little.", "The remaining notes are on the crystal's structure and ground state.", "The electrons with a U may settle in several states, and this is the lowest that a search found in this cell."]}, "run_times": {"this_property": ["r²SCAN+U single point with electric field gradients (16 atoms, 240 k-points, spin-polarised): 32 s on 16 vCPUs (AMD EPYC).", "r²SCAN+U single point (16 atoms, 240 k-points, spin-polarised): 33 s on 16 vCPUs (AMD EPYC).", "Together these used 17 vCPU-minutes."]}}